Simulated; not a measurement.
{"formula": "Mn2GeO4", "space_group": "Pbam", "property": "phonon spectrum", "method": {"name": "harmonic phonons by finite displacements in r²SCAN+U", "program": "The DFT code for the forces and phonopy 4.13 for the interpolation, with our own scripts for the force constants and sums", "known_error": "In our tests of r²SCAN on magnetic insulators, mostly with a U, the highest optical frequency at Γ, without any longitudinal shift, was typically 1% from the measured one and at worst 35% (17 crystals), and the entropy, which lacks the spins' part, up to 22% too low (4)."}, "notes": ["The force constants are from frozen waves at 12 distinct wavevectors, on a superlattice that is at least 10 Å across.", "The LO–TO splitting is from Born charges and ε∞ found by perturbation theory with PBEsol+U, on the crystal as relaxed in PBEsol+U, with a U of 3.9 eV on Mn, so the longitudinal modes and the highest frequency are less sure than the rest.", "The sums over the modes are given whether or not the crystal survives to each temperature, and leave out anharmonicity, thermal expansion and the spins' part.", "An instability between the calculated wavevectors could be missed, as could a weak one to a uniform strain.", "The Debye temperature is that of a Debye spectrum with the same mean frequency, and can lie far from the usual one, which rests on the sound waves.", "The dispersion's lines are in the reciprocal axes of the conventional cell, and run from Γ up to the wave that doubles the primitive cell. A point with * is interpolated, which is least sure for the lowest branches, and can make a real mode imaginary. At ζ = 0 the longitudinal modes have their shift for that direction.", "Wavevectors q are in the reciprocal axes of the conventional cell.", "The remaining notes are on the crystal's structure and ground state.", "The measured crystal that matches it was made under high pressure, and may be only metastable at normal pressure.", "A real form can lie above another if it is made at high pressure or temperature. DFT can also misrank two forms, as r²SCAN puts rutile above anatase, and hcp Co above bcc.", "In our tests on oxides of divalent Mn or Ni, the gap in r²SCAN with a U was mostly too narrow, by up to 1.8 eV.", "r²SCAN+U can choose the wrong magnetic order, or give one to a crystal that really has none."], "caution": "The crystal's structure or ground state is in some doubt; see the notes after the results.", "values": {"has_imaginary_modes": false, "highest_frequency_cm-1": 678, "optical_frequencies_at_gamma_cm-1": [117, 121, 125, 134, 155, 158, 159, 168, 189, 196, 209, 220, 221, 253, 273, 290, 291, 310, 332, 332, 353, 370, 392, 395, 425, 430, 439, 449, 457, 462, 517, 520, 532, 550, 596, 607, 646, 670, 673], "frequencies_at_zone_boundary_cm-1": {"q = (0, 1/2, 0)": [67, 67, 67, 67, 114, 114, 151, 151, 160, 160, 171, 171, 203, 203, 237, 237, 270, 270, 295, 295, 315, 315, 351, 351, 378, 378, 425, 425, 438, 438, 450, 450, 518, 518, 546, 546, 575, 575, 664, 664, 672, 672], "q = (1/2, 0, 0)": [81, 81, 105, 105, 125, 125, 137, 137, 153, 153, 159, 159, 213, 213, 243, 243, 259, 259, 291, 291, 315, 315, 361, 361, 382, 382, 422, 422, 443, 443, 455, 455, 492, 492, 535, 535, 616, 616, 640, 640, 677, 677], "q = (1/2, 1/2, 0)": [83, 83, 112, 112, 115, 115, 137, 137, 151, 151, 159, 159, 230, 230, 245, 245, 257, 257, 276, 276, 316, 316, 359, 359, 383, 383, 421, 421, 443, 443, 464, 464, 487, 487, 553, 553, 580, 580, 656, 656, 677, 677], "q = (0, 0, 1/2)": [118, 138, 160, 164, 171, 173, 176, 182, 191, 207, 214, 219, 224, 260, 266, 268, 271, 278, 329, 330, 345, 349, 359, 371, 383, 384, 423, 443, 453, 474, 481, 497, 522, 526, 552, 557, 576, 584, 605, 620, 629, 635], "q = (1/2, 0, 1/2)": [131, 131, 172, 172, 172, 172, 192, 192, 202, 202, 203, 203, 239, 239, 293, 293, 293, 293, 337, 337, 343, 343, 368, 368, 389, 389, 417, 417, 465, 465, 506, 506, 531, 531, 542, 542, 567, 567, 613, 613, 624, 624], "q = (0, 1/2, 1/2)": [134, 134, 159, 159, 173, 173, 175, 175, 210, 210, 214, 214, 223, 223, 273, 273, 293, 293, 309, 309, 352, 352, 360, 360, 418, 418, 428, 428, 433, 433, 496, 496, 520, 520, 568, 568, 570, 570, 614, 614, 632, 632], "q = (1/2, 1/2, 1/2)": [135, 135, 167, 167, 168, 168, 190, 190, 204, 204, 209, 209, 239, 239, 289, 289, 297, 297, 340, 340, 343, 343, 368, 368, 370, 370, 441, 441, 481, 481, 486, 486, 512, 512, 548, 548, 579, 579, 610, 610, 623, 623]}, "dispersion_cm-1": {"(ζ, 0, 0)": {"ζ = 0": [0, 0, 0, 117, 121, 125, 134, 155, 158, 159, 167, 192, 196, 209, 220, 221, 273, 290, 291, 300, 310, 332, 332, 353, 370, 395, 401, 425, 439, 449, 457, 462, 517, 520, 523, 532, 596, 607, 639, 654, 670, 673], "ζ = 1/4*": [42, 60, 102, 108, 121, 128, 129, 150, 153, 156, 165, 172, 185, 216, 230, 236, 258, 276, 297, 303, 309, 326, 345, 360, 375, 390, 413, 422, 439, 446, 452, 466, 502, 504, 531, 533, 602, 622, 633, 646, 673, 678], "ζ = 1/2": [81, 81, 105, 105, 125, 125, 137, 137, 153, 153, 159, 159, 213, 213, 243, 243, 259, 259, 291, 291, 315, 315, 361, 361, 382, 382, 422, 422, 443, 443, 455, 455, 492, 492, 535, 535, 616, 616, 640, 640, 677, 677]}, "(0, ζ, 0)": {"ζ = 0": [0, 0, 0, 117, 121, 125, 140, 155, 158, 159, 167, 189, 196, 209, 221, 253, 270, 273, 291, 304, 310, 332, 332, 353, 370, 392, 395, 430, 439, 445, 449, 457, 517, 519, 532, 550, 563, 596, 646, 665, 670, 673], "ζ = 1/4*": [34, 34, 58, 96, 100, 140, 154, 157, 159, 159, 165, 167, 197, 215, 224, 247, 270, 274, 289, 302, 311, 322, 344, 353, 372, 389, 403, 432, 442, 443, 444, 455, 512, 528, 532, 551, 567, 586, 654, 666, 671, 672], "ζ = 1/2": [67, 67, 67, 67, 114, 114, 151, 151, 160, 160, 171, 171, 203, 203, 237, 237, 270, 270, 295, 295, 315, 315, 351, 351, 378, 378, 425, 425, 438, 438, 450, 450, 518, 518, 546, 546, 575, 575, 664, 664, 672, 672]}, "(0, 0, ζ)": {"ζ = 0": [0, 0, 0, 117, 121, 125, 134, 155, 158, 159, 168, 189, 196, 209, 220, 221, 253, 273, 290, 291, 310, 332, 353, 370, 392, 395, 425, 430, 439, 449, 457, 462, 517, 520, 532, 550, 594, 596, 607, 646, 670, 673], "ζ = 1/4": [85, 103, 127, 152, 154, 162, 163, 172, 190, 191, 200, 207, 233, 241, 243, 247, 260, 267, 275, 304, 316, 346, 348, 378, 389, 419, 434, 435, 450, 459, 467, 478, 505, 514, 550, 560, 586, 601, 613, 614, 654, 656], "ζ = 1/2": [118, 138, 160, 164, 171, 173, 176, 182, 191, 207, 214, 219, 224, 260, 266, 268, 271, 278, 329, 330, 345, 349, 359, 371, 383, 384, 423, 443, 453, 474, 481, 497, 522, 526, 552, 557, 576, 584, 605, 620, 629, 635]}}, "density_of_states": {"bin_width_cm-1": 40, "percent_of_modes": [0, 1, 3, 9, 12, 9, 7, 5, 8, 5, 6, 8, 6, 5, 5, 6, 4]}, "mean_frequency_cm-1": 351, "mean_frequency_by_element_cm-1": {"Mn": 198, "Ge": 272, "O": 447}, "debye_temperature_of_the_mean_frequency_K": 673, "widest_gap_cm-1": 0, "zero_point_energy_meV_per_atom": 65.2, "vibrational_free_energy_meV_per_atom": {"50 K": 65, "100 K": 64, "200 K": 56, "298 K": 41, "600 K": -42, "1000 K": -208}, "vibrational_entropy_J_per_K_mol_atoms": {"50 K": 0.7, "100 K": 3.7, "200 K": 11.4, "298 K": 18.4, "600 K": 33.5, "1000 K": 45.7}, "isochoric_heat_capacity_J_per_K_mol_atoms": {"50 K": 2.0, "100 K": 7.2, "200 K": 15.2, "298 K": 19.3, "600 K": 23.3, "1000 K": 24.3}, "isochoric_specific_heat_at_298_K_J_per_g_K": 0.549, "mean_on_site_force_constant_N_per_m": {"Mn": 146, "Ge": 394, "O": 206}, "rms_displacement_along_one_axis_at_298_K_Å": {"Mn": 0.074, "Ge": 0.058, "O": 0.073}, "rms_displacement_along_one_axis_at_0_K_Å": {"Mn": 0.042, "Ge": 0.033, "O": 0.053}, "rms_displacement_by_axis_at_298_K_Å": {"Mn": {"a": 0.069, "b": 0.081, "c": 0.071}, "Ge": {"a": 0.061, "b": 0.058, "c": 0.056}, "O": {"a": 0.073, "b": 0.075, "c": 0.071}}}, "structure": {"cell": {"a": 5.251, "b": 9.352, "c": 2.943}, "sites": [["Mn", "4g", 0.0609, 0.3235, 0], ["Ge", "2b", 0, 0, 0.5], ["O", "4g", 0.2302, 0.0431, 0], ["O", "4h", 0.1303, 0.8139, 0.5]], "relaxed_in": "r²SCAN+U (U = 1.7 eV on Mn)", "starting_structure": "a measured one from the Crystallography Open Database"}, "ground_state": {"method": "r²SCAN+U", "program": "dft", "energy_above_hull_meV_per_atom": 17, "magnetic_order": "antiferromagnetic"}, "notes_on_the_results": {"notes": ["The optical frequencies at Γ are without the shift of the longitudinal modes, which takes none above the highest.", "The zone's boundary is listed only where a wave doubles the cell. The softest mode there has 44% of its kinetic energy on Mn, 33% on Ge and 23% on O, and moves the atoms mostly along c.", "The spectrum has no gap wider than 6 cm⁻¹.", "The forces are those of its calculated antiferromagnetic order at 0 K.", "The remaining notes are on the crystal's structure and ground state.", "The crystal lies 17 meV per atom above another structure of this formula, a measured one (COD 9000261) in space group Imma.", "In rougher runs, whose k-points may differ, another magnetic order has nearly the lowest one's energy, and a gap in r²SCAN+U that is about 0.7 eV wider."]}, "run_times": {"this_property": ["r²SCAN+U single point, 87 runs (spin-polarised): from 24 s (28 atoms, 96 k-points) to 2.9 min (56 atoms, 48 k-points) on 16 vCPUs, summing to 1.8 h.", "PBEsol+U single point, 2 runs (28 atoms, spin-polarised): 22 s (144 k-points) and 26 s (36 k-points) on 4 vCPUs.", "PBEsol+U relaxation (28 atoms, 36 k-points, spin-polarised, 5 steps): 43 s on 4 vCPUs (Intel Xeon Platinum 8488C).", "PBEsol+U single point with band energies (28 atoms, 144 k-points, bands at 73 k-points, spin-polarised): 4 s on one H100 GPU.", "PBEsol+U single point with band energies (28 atoms, 144 k-points, bands at 11 k-points, spin-polarised): 28 s on 4 vCPUs (Intel Xeon 6975P-C).", "PBEsol+U DFPT permittivity and Born charges with their ground state (28 atoms, 72 k-points, 480-point k-mesh for the field's response in a reduced basis, spin-polarised): 6.4 min on 32 vCPUs (AMD EPYC).", "phonopy, phonon spectrum and thermal properties from given force constants (14 atoms): 3 s on 4 vCPUs (AMD EPYC).", "phonopy, phonon density of states from given force constants (14 atoms): 2 s on 4 vCPUs (AMD EPYC).", "phonopy, phonon dispersion from given force constants (14 atoms): 2 s on 4 vCPUs (AMD EPYC).", "Together these used 33 vCPU-hours and 4 s of an H100."]}}